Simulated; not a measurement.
{"formula": "LuFe4Ge2", "space_group": "P4_2/mnm", "property": "magnetic ground state among collinear orders", "method": {"name": "r²SCAN", "program": "dft", "known_error": "On metals of V to Ni other than oxides and halides in our tests, it told rightly whether a magnet has a net moment or is an antiferromagnet in 82 of 96, made strong magnets' net moments 14% too large on average, and gave moments to 13 of 22 that have no magnetic order. Its competing phases and elements may have used any of our builds. Put on one zero, their energies agreed within 0.13 meV per atom in nine of ten, but about one magnetic run in fifty ended in another state."}, "notes": ["The moments are spins alone, and a site's is that within a sphere whose radius is about 0.4 of its atom's shortest bond.", "Moments that are too large can reverse the polarisation's sign, as they do in iron.", "r²SCAN puts the magnetic metals Cr, Fe and Co too low in energy beside many of their compounds, so one that has been made can seem unstable, most of all where that element is among its competing phases.", "In our tests r²SCAN made most magnetic metals' net moments too large, a few by over half. A weak moment can be several times too large, and even a large one may not be real."], "caution": "Some of these results are doubtful; see the notes after them.", "structure": {"cell": {"a": 7.677, "c": 3.519}, "sites": [["Lu", "2a", 0, 0, 0], ["Fe", "8i", 0.1536, 0.5777, 0], ["Ge", "4f", 0.2852, 0.2852, 0]], "relaxed_in": "r²SCAN", "starting_structure": "a calculated one from the Materials Project"}, "values": {"magnetic_order": "ferromagnetic", "kind_of_order_is_decided_in_this_method": true, "net_moment_μB_per_formula_unit": 9.83, "magnetisation_T": 1.11, "site_moments_μB": {"Lu": -0.13, "Fe": 2.66, "Ge": -0.07}, "spin_polarisation_at_fermi_level_percent": -32, "list_of_orders": [{"order": "parallel spins", "energy_meV_per_magnetic_atom": 0}, {"order": "spins opposed in none of the Fe–Fe pairs at 2.57 Å, half at 2.92 Å and half at 4.61 Å", "energy_meV_per_magnetic_atom": 40}, {"order": "spins opposed in none of the Fe–Fe pairs at 2.57 Å, all at 2.92 Å and all at 4.61 Å", "energy_meV_per_magnetic_atom": 57}, {"order": "spins opposed in half of the Fe–Fe pairs at 2.57 Å, none at 2.92 Å and none at 4.61 Å", "energy_meV_per_magnetic_atom": 116}, {"order": "spins opposed in all of the Fe–Fe pairs at 2.57 Å, none at 2.92 Å and none at 4.61 Å", "energy_meV_per_magnetic_atom": 300}]}, "measured": ["The measured magnetic order is antiferromagnetic, in a canted pattern with k = (0, 0, 0), by neutron diffraction, at low temperature (quoted by Ajeesh et al., arXiv:2301.04596, 2023).", "The measured ordered moment of its Fe atoms is 0.44 μB, in the low-temperature orthorhombic phase, by neutron diffraction (quoted by Ajeesh et al., arXiv:2301.04596, 2023).", "A real order can be non-collinear, or repeat over a longer distance than any of the few arrangements that are calculated.", "An ordered moment that is measured by neutrons includes the orbital part, and in an antiferromagnet is lowered by zero-point fluctuations of the spins, while a calculated one is the spin within a sphere."], "ground_state": {"method": "r²SCAN", "program": "dft", "energy_above_hull_meV_per_atom": 58}, "notes_on_the_results": {"notes": ["By their coarse meshes of k-points, the list's energies can be several meV off.", "The polarisation is averaged over about 0.1 eV, and is negative since it favours the minority spin.", "Another structure of this formula, one from the Materials Project in space group Pnnm, lies 30 meV per atom below the crystal.", "This is the lowest state found from 24 collinear starts. The list's distances and energies, per Fe, are from rougher runs with fewer k-points, on the structure relaxed from parallel spins. With the two compared states relaxed and with the full k-points, the best other state of this shape lies 36 meV per Fe higher. One opposed order ends in a cell of another shape, which differs from this one by a strain of up to 12%, and lies 14.8 meV per Fe above this state. That isn't a coupling of the spins. The list leaves out further states, from +120 up."]}}